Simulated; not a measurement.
{"formula": "Ti3In", "space_group": "I4/mmm", "property": "optical response and colour of a metal", "method": {"name": "r²SCAN", "program": "dft", "known_error": "In our tests on 21 metals, its reflectance near 633 nm missed the measured one by 4 percentage points in the median, but by 19 to 28 in copper, TiN and AuAl₂, and in an earlier test by 38 in VN."}, "notes": ["The spectrum is that of independent particles, without local fields or spin–orbit coupling. The free electrons' damping isn't calculated, but taken as 0.1 eV. The transitions between bands are smeared by 0.1 eV, and their lifetimes, which would smooth peaks and dips, are left out.", "A reflectance is a flat surface's at normal incidence, and the colour is that of its mirror reflection in daylight. They and ε are means over polarisations. The film is free-standing and has that mean ε, and the sunlight is AM1.5G. The sphere is far smaller than the wavelength, and a value for a range is a mean over photon energy.", "These are the figures of the magnetic order that is given, and can change much with that order. The plasma energy and colour can be far off if the moments are false. Its magnetic order, with its orbitals, has less symmetry than the structure, and so adds to any difference between polarisations. Domains, or warmth, would average that part out.", "The lowest plasmon is taken as the first energy at which ε₁ rises through zero with an ε₂ under 2, or under 5 if that zero is sharp. The strongest peak of energy loss can lie far higher. Over 8 eV ε₁ often grazes zero, so the plasmon can be many eV wide, and another zero could have counted. Its energy hasn't been tested against measurement.", "The remaining notes are on the crystal's structure and ground state.", "r²SCAN can give a metal moments that are too large, or that the real one lacks, and can choose the wrong order."], "caution": "The crystal's structure or ground state is in some doubt; see the notes after the results.", "values": {"unscreened_plasma_energy_of_free_electrons_eV": 2.21, "polarisation_of_plasmon_and_onset": "across c", "lowest_plasmon_eV": 14.5, "interband_onset_eV": null, "reflectance_percent": {"450 nm": 53, "550 nm": 55, "633 nm": 57, "650 nm": 58}, "permittivity_at_633_nm": {"ε1": -0.78, "ε2": 25}, "interband_ε2": {"0.5 eV": 47, "0.75 eV": 36, "1 eV": 35, "1.25 eV": 32, "1.5 eV": 29, "2 eV": 24, "3 eV": 15, "5 eV": 6.3}, "plasmonic_quality_−ε1/ε2_at_633_nm": 0.03, "colour_CIELAB": {"L*": 79, "a*": 1, "b*": 2, "C*": 2}, "sunlight_absorbed_by_an_opaque_piece_percent": 43, "daylight_through_a_10_nm_film_percent": 22, "width_of_hyperbolic_range_eV": null, "absorption_of_a_small_sphere_in_water_um2_per_um3": {"400 to 700 nm": 14, "700 to 1350 nm": 4.1}, "mean_interband_ε2_from_800_to_2500_nm": 35}, "structure": {"cell": {"a": 4.066, "c": 8.83}, "sites": [["Ti", "2a", 0, 0, 0], ["Ti", "4d", 0, 0.5, 0.25], ["In", "2b", 0, 0, 0.5]], "relaxed_in": "r²SCAN", "starting_structure": "a calculated one from the Open Quantum Materials Database"}, "ground_state": {"method": "r²SCAN", "program": "dft", "energy_above_hull_meV_per_atom": 0, "magnetic_order": "antiferromagnetic"}, "notes_on_the_results": {"notes": ["The free electrons' plasma energy is 2.21 eV (2.5 across c and 1.5 along c). The plasmon is given for light polarised across c, where the crystal conducts best. That polarisation's ε₁ first rises through zero at 0.38 eV, but with an ε₂ of 74 that is too damped to count as a plasmon. The lowest zero that is sharp, or has little loss, is the plasmon at 14.50 eV.", "Up to 8 eV, the mean ε₂ of the transitions between bands has a local peak of 9.1 at 6.2 eV. For light polarised across c, the ε₂ of the transitions between bands is already over 1 at 0.3 eV, the lowest energy that is looked at, so no onset is given. A clear window, in which it stays under 1 just above the plasmon, is looked for only where the plasmon lies under 5 eV.", "At 633 nm, by axis, ε is 0.38 + 22i across c and −3.1 + 32i along c. Depending on the polarisation, the reflectance runs from 52 to 63%, a contrast of 10 points by the unrounded values.", "The absorption of a small sphere of it in water has no strong, clear peak between 0.5 and 5 eV, but rises to 69 μm² per μm³ by 5 eV. The sphere's plasmon needs ε₁ near −3.5 and a small ε₂.", "From 1.86 eV to 2.80 eV, ε₁ is negative for one polarisation and positive for another, and that is the widest of several such stretches. But to count as hyperbolic it has to be larger in size than ε₂ in both, and no such range is 0.05 eV wide. Within that stretch it comes nearest at 2.36 eV, where ε is 2.1 + 18i across c and −7.2 + 18i along c.", "The order of its spins splits polarisations that the structure makes alike, so its contrast between polarisations and any hyperbolic range may owe something to that order, and aren't given as values.", "The remaining notes are on the crystal's structure and ground state.", "In its magnetic order, a distortion strains the crystal by up to 1.5% and shifts atoms by up to 0.02 Å, which is averaged out in the structure that is given."]}, "run_times": {"this_property": ["r²SCAN single point with independent-particle optics (8 atoms, 1,600 k-points, 800-point k-mesh for the optics, 124 bands, k·p interpolation between the k-points, spin-polarised): 2.2 min on 16 vCPUs (Intel Xeon)."]}}